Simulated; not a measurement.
{"material": "amorphous SiO₂/largely crystalline HfO₂ with an oxide layer of 50% Na and 50% Ti", "family": "dipole layers between amorphous silica and largely crystalline hafnia", "design": {"dopant": "Ti", "codopant": "Na", "share": 50}, "added_cations_1e14_per_cm2": {"Na": 3.63, "Ti": 3.63}, "method": "Learned potentials made this structure. NEP89 quenched the two films, and PET-MAD relaxed them, and then, with every mass set to 25 u, melted the middle of the stack at 5000 K, held it at 3200 K for 4.5 ps, cooled it to 1400 K in 9 ps and then to 100 K, and relaxed it. r²SCAN at 500 eV (PAW, Γ point, dipole correction) then relaxed it for up to 12 steps, towards 0.12 eV/Å. Atoms tagged 0 stayed where the potentials put them, and those tagged 2 moved as one body. The undoped stacks' and crystalline oxides' values were calculated beforehand in the DFT code, with the same PAW files. A threshold shift is the vacuum step of a blank, which is the same stack with a layer of HfO₂, less this stack's.", "check_against_measurements": "This method missed its check: for six elements, differences between mean shifts were 0.32 V off, where 0.25 was allowed and predicting no change gives 0.44. That supports a large change's direction, and not its size. The other quantities are unchecked. No measured shift was compared for Na. Measured with Ti alone, in other stacks: about +0.25 V for 1 nm of its oxide (Maeng et al., Applied Physics Letters 96, 082905, 2010).", "limits": "There is no silicon channel, gate metal or fixed charge, and the layer was put at the interface by hand. The potentials have no explicit long-range electrostatics. PET-MAD's energies favour large dipoles more than r²SCAN's do, so it probably exaggerates differences between layers. The slab's free faces can set its gap. The melt's height is fixed by an assumed volume for each oxide, which the added thickness mostly repeats.", "note": "This is one small glass. Its step scatters from glass to glass by 0.6 to 1.2 V, depending on the layer, so only the mean of many is a prediction. A state's shares are as the DFT code divides it among the atoms, and another division would give other shares.", "zero_of_the_shifts": "The blank only adds HfO₂ to HfO₂, which should shift nothing, yet its vacuum step lies 0.26 ± 0.05 V from that of the stack with no layer, for an unknown cause. So the zero of these shifts is unsure by about that much, and those from the blank were mostly more negative than the measured ones.", "threshold_shift_of_all_cells_V": {"mean": -0.97, "standard_error": 0.075, "cells": 127, "mean_from_the_stack_with_no_layer": -0.704}, "r2SCAN": {"vacuum_step_hafnia_less_silica_eV": -1.294, "slab_gap_eV": 3.309, "highest_filled_state_shares": {"Si": 0.05, "O": 0.94, "Hf": 0.0, "Na": 0.01, "Ti": 0.0}, "lowest_empty_state_shares": {"Si": 0.01, "O": 0.24, "Hf": 0.06, "Na": 0.01, "Ti": 0.7}, "threshold_shift_V": -0.124, "largest_force_left_eV_per_angstrom": 0.108, "dopants": {"Na": {"effective_coordination_number": 4.2, "oxygen_bond_angstrom": 2.364, "share_of_its_oxygens_on_Si": 0.75, "share_of_its_oxygens_on_Hf": 0.31}, "Ti": {"effective_coordination_number": 4.32, "oxygen_bond_angstrom": 1.865, "share_of_its_oxygens_on_Si": 0.47, "share_of_its_oxygens_on_Hf": 0.53}}, "Si_O_Si_bridges": 40, "oxygens_on_one_Si": 16, "O_O_bonds": 0}, "structure_from_the_learned_potentials": {"cell_angstrom": [10.5, 10.5, 28.0], "elements": "Si O O Si Si Si Si O O Si Si O Si O O O O O O Si O O Si O O O O Si O Si O Si O O O O O O Si O O O Si O Si O Si Si O Si O Si Si O O Si O O O O O O O Si O Si O O O O O O O O O Hf Hf Hf O O O Hf O Hf O Hf O Hf Hf Hf O O O Hf O O Hf Hf O O Hf Hf O O O Hf O O Hf O O Hf O O O O O Hf Hf O O Hf O O Hf O O Hf Hf O O O O O O O O O O O Hf O O O O O Na Na O O Ti O O O Ti O Ti O Ti Na Na O", "tags": "000110000011010101110110011001011111011101001111100011011110010010101010121212222212222122112112112121211122111211212122112212222111211211211122111111111111111111", "positions_angstrom": [[0.76, 0.581, 5.694], [4.452, 4.374, 7.86], [8.65, 3.185, 6.583], [3.248, 5.795, 14.673], [9.808, 5.451, 10.022], [4.683, 7.5, 6.393], [5.706, 1.906, 5.786], [0.191, 9.733, 6.4], [2.17, 0.05, 5.041], [8.631, 1.666, 5.994], [6.141, 7.073, 10.371], [4.525, 7.397, 10.192], [9.533, 9.768, 7.543], [3.855, 9.926, 15.0], [4.379, 6.017, 5.78], [0.392, 5.035, 11.155], [1.183, 1.844, 6.619], [3.881, 10.077, 11.65], [8.427, 5.436, 10.829], [9.879, 9.305, 12.82], [5.341, 3.475, 5.521], [8.579, 10.091, 12.203], [3.022, 4.037, 12.258], [3.704, 10.429, 7.296], [3.813, 7.754, 7.749], [6.888, 8.346, 11.052], [10.193, 6.967, 9.527], [9.352, 4.511, 7.186], [2.787, 3.875, 5.883], [0.101, 4.307, 12.621], [4.206, 8.718, 5.403], [5.602, 2.808, 13.561], [10.266, 9.617, 9.02], [4.048, 3.076, 13.071], [6.376, 0.454, 11.294], [6.346, 9.276, 13.409], [7.197, 1.58, 5.243], [5.002, 3.233, 17.296], [3.206, 4.343, 9.037], [6.051, 5.873, 11.45], [8.646, 0.603, 7.236], [3.38, 4.035, 10.652], [1.56, 3.396, 6.83], [2.054, 3.38, 8.375], [3.244, 7.353, 9.182], [1.533, 3.464, 12.674], [0.399, 8.394, 9.933], [4.873, 0.199, 10.627], [2.008, 8.281, 9.679], [7.62, 7.162, 7.542], [9.89, 1.242, 5.0], [4.726, 0.668, 8.326], [7.022, 9.632, 12.01], [3.561, 8.231, 17.108], [8.622, 8.436, 7.539], [3.16, 8.611, 15.581], [6.952, 6.803, 8.988], [4.267, 1.47, 9.689], [6.29, 3.561, 14.821], [9.582, 4.357, 8.782], [0.354, 4.46, 6.551], [0.183, 8.733, 11.52], [4.675, 0.869, 5.066], [4.265, 4.461, 6.235], [0.208, 10.384, 13.719], [3.661, 10.243, 5.671], [2.637, 5.861, 9.062], [8.454, 5.859, 6.958], [10.406, 5.345, 13.895], [5.608, 1.663, 7.403], [3.159, 5.464, 13.048], [6.298, 7.531, 6.655], [4.548, 5.021, 19.402], [6.643, 1.536, 22.997], [5.03, 8.586, 19.369], [5.204, 1.534, 21.472], [6.256, 1.61, 17.525], [10.46, 5.03, 21.467], [6.317, 10.283, 21.185], [9.087, 5.029, 22.936], [3.791, 6.79, 20.992], [10.455, 1.534, 21.469], [7.964, 5.977, 16.529], [5.202, 8.536, 21.477], [3.789, 10.288, 20.989], [7.79, 10.283, 22.57], [9.049, 3.274, 20.984], [3.9, 6.88, 18.898], [7.793, 6.782, 22.57], [7.793, 3.279, 22.568], [1.796, 10.256, 17.705], [7.518, 3.243, 17.156], [3.831, 8.54, 22.949], [0.928, 5.006, 17.216], [7.641, 5.025, 19.025], [9.043, 6.784, 20.985], [3.575, 10.206, 18.89], [8.957, 10.216, 18.814], [1.391, 8.535, 22.997], [2.177, 3.547, 17.834], [2.54, 6.784, 22.574], [8.77, 3.362, 18.763], [6.326, 3.283, 21.176], [9.811, 10.34, 16.958], [10.192, 3.297, 17.242], [3.83, 3.189, 18.928], [1.076, 3.282, 21.176], [6.648, 5.03, 22.997], [1.115, 1.753, 17.808], [6.274, 8.562, 15.822], [7.737, 8.555, 18.37], [2.542, 3.282, 22.571], [5.604, 6.647, 17.682], [2.501, 8.511, 19.418], [1.069, 6.784, 21.184], [1.496, 8.72, 15.721], [1.067, 10.285, 21.183], [8.72, 6.57, 18.548], [2.538, 10.285, 22.573], [9.083, 8.534, 22.94], [5.489, 1.241, 13.878], [1.238, 8.249, 17.896], [3.833, 1.535, 22.946], [3.798, 3.281, 20.988], [6.183, 4.81, 16.467], [6.318, 6.785, 21.186], [1.396, 5.032, 22.997], [10.454, 8.535, 21.469], [5.209, 5.032, 21.473], [10.178, 5.09, 19.119], [4.594, 5.395, 15.424], [10.206, 8.512, 19.222], [9.039, 10.285, 20.983], [3.323, 7.429, 14.507], [5.076, 1.566, 19.344], [6.643, 8.533, 23.0], [7.76, 1.336, 18.837], [7.008, 0.708, 15.904], [1.39, 1.538, 22.998], [10.236, 1.473, 19.278], [9.129, 6.506, 14.858], [1.977, 5.322, 15.556], [3.836, 5.033, 22.942], [9.083, 1.529, 22.942], [9.216, 3.487, 12.61], [9.412, 8.193, 13.9], [8.239, 1.848, 11.41], [8.441, 2.556, 15.082], [1.254, 1.426, 15.747], [2.598, 1.523, 19.172], [7.426, 4.873, 12.231], [7.685, 5.801, 13.759], [5.365, 9.941, 9.196], [2.064, 6.332, 18.218], [0.532, 10.356, 15.556], [6.544, 3.232, 12.291], [5.802, 10.2, 14.918], [10.262, 6.806, 16.977], [6.002, 8.47, 17.536], [4.06, 8.004, 12.446], [3.069, 0.88, 13.314], [5.134, 10.319, 17.485]]}, "structure_after_r2SCAN": {"cell_angstrom": [10.5, 10.5, 28.0], "elements": "Si O O Si Si Si Si O O Si Si O Si O O O O O O Si O O Si O O O O Si O Si O Si O O O O O O Si O O O Si O Si O Si Si O Si O Si Si O O Si O O O O O O O Si O Si O O O O O O O O O Hf Hf Hf O O O Hf O Hf O Hf O Hf Hf Hf O O O Hf O O Hf Hf O O Hf Hf O O O Hf O O Hf O O Hf O O O O O Hf Hf O O Hf O O Hf O O Hf Hf O O O O O O O O O O O Hf O O O O O Na Na O O Ti O O O Ti O Ti O Ti Na Na O", "tags": "000110000011010101110110011001011111011101001111100011011110010010101010121212222212222122112112112121211122111211212122112212222111211211211122111111111111111111", "positions_angstrom": [[0.76, 0.581, 5.694], [4.452, 4.374, 7.86], [8.65, 3.185, 6.583], [3.666, 5.749, 14.402], [9.944, 5.46, 9.969], [4.683, 7.5, 6.393], [5.706, 1.906, 5.786], [0.191, 9.733, 6.4], [2.17, 0.05, 5.041], [8.631, 1.666, 5.994], [6.263, 7.045, 10.347], [4.641, 7.337, 10.168], [9.533, 9.768, 7.543], [4.269, 9.888, 14.775], [4.379, 6.017, 5.78], [0.599, 4.955, 10.984], [1.183, 1.844, 6.619], [4.036, 10.091, 11.653], [8.664, 5.593, 10.926], [10.049, 9.348, 12.659], [5.341, 3.475, 5.521], [8.749, 10.113, 12.027], [3.274, 3.973, 12.137], [3.704, 10.429, 7.296], [3.813, 7.754, 7.749], [7.048, 8.386, 10.823], [10.342, 6.932, 9.377], [9.352, 4.511, 7.186], [2.787, 3.875, 5.883], [0.353, 4.304, 12.487], [4.206, 8.718, 5.403], [5.928, 2.744, 13.269], [10.315, 9.604, 8.99], [4.329, 3.02, 12.93], [6.532, 0.474, 11.13], [6.538, 9.207, 13.185], [7.197, 1.58, 5.243], [5.514, 3.17, 16.911], [3.233, 4.332, 9.004], [6.257, 5.952, 11.535], [8.646, 0.603, 7.236], [3.565, 3.947, 10.543], [1.56, 3.396, 6.83], [2.054, 3.38, 8.375], [3.326, 7.329, 9.197], [1.778, 3.454, 12.585], [0.501, 8.363, 9.834], [4.978, 0.207, 10.588], [2.114, 8.305, 9.651], [7.62, 7.162, 7.542], [9.89, 1.242, 5.0], [4.726, 0.668, 8.326], [7.198, 9.649, 11.81], [3.969, 8.181, 16.817], [8.622, 8.436, 7.539], [3.55, 8.584, 15.307], [7.004, 6.674, 8.96], [4.305, 1.459, 9.691], [6.75, 3.539, 14.426], [9.582, 4.357, 8.782], [0.354, 4.46, 6.551], [0.264, 8.599, 11.423], [4.675, 0.869, 5.066], [4.265, 4.461, 6.235], [0.463, 10.494, 13.368], [3.661, 10.243, 5.671], [2.682, 5.852, 9.098], [8.454, 5.859, 6.958], [10.723, 5.423, 13.694], [5.608, 1.663, 7.403], [3.494, 5.435, 12.799], [6.298, 7.531, 6.655], [5.097, 4.925, 19.043], [7.204, 1.435, 22.643], [5.567, 8.498, 19.002], [5.766, 1.434, 21.117], [6.797, 1.575, 17.186], [11.022, 4.929, 21.113], [6.878, 10.182, 20.83], [9.649, 4.928, 22.581], [4.353, 6.689, 20.638], [11.016, 1.433, 21.114], [8.45, 5.932, 16.393], [5.764, 8.435, 21.123], [4.351, 10.187, 20.634], [8.352, 10.182, 22.215], [9.611, 3.173, 20.63], [4.408, 6.776, 18.554], [8.354, 6.681, 22.215], [8.355, 3.178, 22.213], [2.288, 10.131, 17.467], [8.016, 3.231, 16.83], [4.393, 8.439, 22.595], [1.415, 4.886, 16.914], [8.212, 4.921, 18.836], [9.604, 6.683, 20.63], [4.094, 10.085, 18.536], [9.479, 10.14, 18.507], [1.952, 8.434, 22.642], [2.688, 3.439, 17.486], [3.102, 6.683, 22.219], [9.298, 3.268, 18.435], [6.887, 3.182, 20.822], [10.277, 10.344, 16.652], [10.702, 3.166, 16.903], [4.36, 3.104, 18.558], [1.638, 3.181, 20.822], [7.21, 4.929, 22.643], [1.642, 1.62, 17.457], [6.935, 8.539, 15.531], [8.279, 8.467, 18.099], [3.103, 3.181, 22.216], [6.07, 6.584, 17.295], [3.037, 8.391, 19.127], [1.631, 6.683, 20.829], [1.888, 8.699, 15.401], [1.629, 10.184, 20.828], [9.256, 6.474, 18.328], [3.099, 10.184, 22.219], [9.645, 8.433, 22.585], [5.842, 1.202, 13.674], [1.752, 8.138, 17.601], [4.394, 1.434, 22.591], [4.36, 3.18, 20.634], [6.675, 4.77, 16.073], [6.879, 6.684, 20.831], [1.958, 4.931, 22.642], [11.016, 8.434, 21.115], [5.771, 4.931, 21.118], [10.734, 4.976, 18.796], [5.027, 5.326, 15.098], [10.736, 8.436, 18.917], [9.601, 10.184, 20.628], [3.73, 7.379, 14.274], [5.624, 1.488, 18.975], [7.205, 8.432, 22.645], [8.3, 1.271, 18.49], [7.524, 0.713, 15.544], [1.952, 1.437, 22.644], [10.787, 1.371, 18.951], [9.512, 6.572, 14.737], [2.406, 5.228, 15.249], [4.398, 4.932, 22.587], [9.645, 1.428, 22.588], [9.459, 3.49, 12.544], [9.7, 8.354, 13.89], [8.45, 1.919, 11.111], [8.906, 2.5, 14.698], [1.797, 1.229, 15.396], [3.156, 1.425, 18.794], [7.64, 4.896, 12.251], [7.964, 5.828, 13.793], [5.386, 9.927, 9.147], [2.589, 6.21, 17.887], [0.861, 10.28, 15.169], [6.773, 3.232, 11.952], [6.208, 10.174, 14.741], [10.767, 6.742, 16.698], [6.585, 8.371, 17.224], [4.471, 8.07, 12.361], [3.309, 0.931, 13.323], [5.682, 10.233, 17.08]]}, "run_times": ["melt and quench of 2 cells with the learned potential PET-MAD, 64 runs (162 atoms): 1,758 to 5,861 s each on 4 vCPUs (AMD EPYC, Intel Xeon).", "r²SCAN relaxation, 127 runs (162 atoms): 90 to 885 s each on 16 vCPUs (AMD EPYC, Intel Xeon).", "HSE06 single point, 4 runs (162 atoms): 445 to 780 s each on 16 vCPUs (AMD EPYC, Intel Xeon)."]}